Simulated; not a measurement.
{"series": "Wet etching by water, with 3 further water molecules: Si–GeH₃, with H or F on the centre", "what_changes": "the number of F groups on the centre", "about": "These values are gathered from the members' own records, and the series may have further members that aren't given here. A pair of members is compared in the methods that have both. The methods disagree on it if two put it in opposite orders, each by more than any stated margin, and it's otherwise too close to tell if one is within that margin. Signs are counted likewise. A percentage is null where the mean size is within the margin. Agreement between methods doesn't show that they're right.", "quantities": [{"quantity": "the free-energy barrier at 25 °C, in kJ/mol, as the largest rise from the separate reactants, their complex or an intermediate", "methods_and_checks": ["Each cluster is a free molecule, whose name gives the bond that breaks after a dash, or as atoms 1 and 2 of its SMILES, and one step's rate isn't a film's etch rate. The functionals' values are def2-TZVPD single points by PySCF 2.15.1, in SMD water unless another continuum is named, on B3LYP-D4's structures, which a learned potential proposed, and with B3LYP-D4's vibrations. Any CCSD(T) is Psi4 1.11's DLPNO, with MP2's correction to the basis limit and ωB97M-V's solvation. The separate reactants are the cluster alone, and the etchant with its waters, each at 1 mol/L but for water, which is pure. Every method's barrier is along the path whose top is the lowest found by ωB97M-V, though it may start from a minimum beside that path, and every method's highest free energy is on that same path, which needn't be the lowest by the other methods. These calculations missed their check against measurements. ωB97M-V's barriers are 13 kJ/mol (17%) off on average for molecules in water, and order 49 of 53 clearly different pairs rightly, but its differences are about as far off as the measured ones are large. Against films' etch rates it's 27 kJ/mol (30%) off for Si, Ge and their compounds, and 44 (54%) too low for metals' oxides. It orders only 24 of 35 clear pairs of films rightly, and wrongly makes nitride faster than silica in dilute HF, and Ge slower than Si in H₂O₂."], "members": [{"member": "SiH₃–GeH₃", "note": "Direct.", "ωB97M-V": 107.8, "PBE0-D3(BJ)": 100.8, "r²SCAN-D4": 96.5, "LC-ωPBE-D3(BJ)": 117.9, "CCSD(T)": 121.2, "ωB97M-V in C-PCM": 116.7}, {"member": "SiH₂F–GeH₃", "note": "Associative.", "ωB97M-V": 70.1, "PBE0-D3(BJ)": 70.5, "r²SCAN-D4": 65.4, "LC-ωPBE-D3(BJ)": 88.2, "CCSD(T)": 83.9, "ωB97M-V in C-PCM": 79.3}, {"member": "SiHF₂–GeH₃", "note": "Associative.", "ωB97M-V": 63.1, "PBE0-D3(BJ)": 65.1, "r²SCAN-D4": 57.1, "LC-ωPBE-D3(BJ)": 82.1, "CCSD(T)": 71.3, "ωB97M-V in C-PCM": 71.3}, {"member": "SiF₃–GeH₃", "note": "Associative.", "ωB97M-V": 76.2, "PBE0-D3(BJ)": 75.2, "r²SCAN-D4": 66.3, "LC-ωPBE-D3(BJ)": 94.3, "ωB97M-V in C-PCM": 86.2}], "agreement": {"margin": 4.0, "all methods": {"on_each_member's_sign": {"agree": 4, "disagree": 0}, "on_each_pair's_order": {"agree": 5, "disagree": 0, "too_close_to_tell": 1}}, "PBE0-D3(BJ) against ωB97M-V": {"on_each_member's_sign": {"agree": 4, "disagree": 0}, "on_each_pair's_order": {"agree": 6, "disagree": 0}, "mean_difference": -1.4, "mean_absolute_difference_as_percent_of_the_mean_size": 3.3, "mean_absolute_difference_in_changes_between_members_as_percent_of_their_mean_size": 20.3}, "r²SCAN-D4 against ωB97M-V": {"on_each_member's_sign": {"agree": 4, "disagree": 0}, "on_each_pair's_order": {"agree": 5, "disagree": 0, "too_close_to_tell": 1}, "mean_difference": -7.97, "mean_absolute_difference_as_percent_of_the_mean_size": 10.1, "mean_absolute_difference_in_changes_between_members_as_percent_of_their_mean_size": 16.9}, "LC-ωPBE-D3(BJ) against ωB97M-V": {"on_each_member's_sign": {"agree": 4, "disagree": 0}, "on_each_pair's_order": {"agree": 6, "disagree": 0}, "mean_difference": 16.3, "mean_absolute_difference_as_percent_of_the_mean_size": 20.6, "mean_absolute_difference_in_changes_between_members_as_percent_of_their_mean_size": 19.0}, "ωB97M-V in C-PCM against ωB97M-V": {"on_each_member's_sign": {"agree": 4, "disagree": 0}, "on_each_pair's_order": {"agree": 6, "disagree": 0}, "mean_difference": 9.08, "mean_absolute_difference_as_percent_of_the_mean_size": 11.4, "mean_absolute_difference_in_changes_between_members_as_percent_of_their_mean_size": 4.1}, "CCSD(T) against ωB97M-V": {"on_each_member's_sign": {"agree": 3, "disagree": 0}, "on_each_pair's_order": {"agree": 3, "disagree": 0}, "mean_difference": 11.8, "mean_absolute_difference_as_percent_of_the_mean_size": 14.7, "mean_absolute_difference_in_changes_between_members_as_percent_of_their_mean_size": 12.5}}}, {"quantity": "the path's highest free energy above the separate reactants at 25 °C, in kJ/mol", "methods_and_checks": ["Each cluster is a free molecule, whose name gives the bond that breaks after a dash, or as atoms 1 and 2 of its SMILES, and one step's rate isn't a film's etch rate. The functionals' values are def2-TZVPD single points by PySCF 2.15.1, in SMD water unless another continuum is named, on B3LYP-D4's structures, which a learned potential proposed, and with B3LYP-D4's vibrations. Any CCSD(T) is Psi4 1.11's DLPNO, with MP2's correction to the basis limit and ωB97M-V's solvation. The separate reactants are the cluster alone, and the etchant with its waters, each at 1 mol/L but for water, which is pure. Every method's barrier is along the path whose top is the lowest found by ωB97M-V, though it may start from a minimum beside that path, and every method's highest free energy is on that same path, which needn't be the lowest by the other methods. These calculations missed their check against measurements. ωB97M-V's barriers are 13 kJ/mol (17%) off on average for molecules in water, and order 49 of 53 clearly different pairs rightly, but its differences are about as far off as the measured ones are large. Against films' etch rates it's 27 kJ/mol (30%) off for Si, Ge and their compounds, and 44 (54%) too low for metals' oxides. It orders only 24 of 35 clear pairs of films rightly, and wrongly makes nitride faster than silica in dilute HF, and Ge slower than Si in H₂O₂."], "members": [{"member": "SiH₃–GeH₃", "ωB97M-V": 107.8, "PBE0-D3(BJ)": 100.8, "r²SCAN-D4": 96.5, "LC-ωPBE-D3(BJ)": 117.9, "CCSD(T)": 121.2, "ωB97M-V in C-PCM": 116.7}, {"member": "SiH₂F–GeH₃", "ωB97M-V": 70.1, "PBE0-D3(BJ)": 70.5, "r²SCAN-D4": 65.4, "LC-ωPBE-D3(BJ)": 88.2, "CCSD(T)": 83.9, "ωB97M-V in C-PCM": 79.3}, {"member": "SiHF₂–GeH₃", "ωB97M-V": 63.1, "PBE0-D3(BJ)": 65.1, "r²SCAN-D4": 57.1, "LC-ωPBE-D3(BJ)": 82.1, "CCSD(T)": 71.3, "ωB97M-V in C-PCM": 71.3}, {"member": "SiF₃–GeH₃", "ωB97M-V": 76.2, "PBE0-D3(BJ)": 75.2, "r²SCAN-D4": 66.3, "LC-ωPBE-D3(BJ)": 94.3, "ωB97M-V in C-PCM": 86.2}], "agreement": {"margin": 4.0, "all methods": {"on_each_member's_sign": {"agree": 4, "disagree": 0}, "on_each_pair's_order": {"agree": 5, "disagree": 0, "too_close_to_tell": 1}}, "PBE0-D3(BJ) against ωB97M-V": {"on_each_member's_sign": {"agree": 4, "disagree": 0}, "on_each_pair's_order": {"agree": 6, "disagree": 0}, "mean_difference": -1.4, "mean_absolute_difference_as_percent_of_the_mean_size": 3.3, "mean_absolute_difference_in_changes_between_members_as_percent_of_their_mean_size": 20.3}, "r²SCAN-D4 against ωB97M-V": {"on_each_member's_sign": {"agree": 4, "disagree": 0}, "on_each_pair's_order": {"agree": 5, "disagree": 0, "too_close_to_tell": 1}, "mean_difference": -7.97, "mean_absolute_difference_as_percent_of_the_mean_size": 10.1, "mean_absolute_difference_in_changes_between_members_as_percent_of_their_mean_size": 16.9}, "LC-ωPBE-D3(BJ) against ωB97M-V": {"on_each_member's_sign": {"agree": 4, "disagree": 0}, "on_each_pair's_order": {"agree": 6, "disagree": 0}, "mean_difference": 16.3, "mean_absolute_difference_as_percent_of_the_mean_size": 20.6, "mean_absolute_difference_in_changes_between_members_as_percent_of_their_mean_size": 19.0}, "ωB97M-V in C-PCM against ωB97M-V": {"on_each_member's_sign": {"agree": 4, "disagree": 0}, "on_each_pair's_order": {"agree": 6, "disagree": 0}, "mean_difference": 9.08, "mean_absolute_difference_as_percent_of_the_mean_size": 11.4, "mean_absolute_difference_in_changes_between_members_as_percent_of_their_mean_size": 4.1}, "CCSD(T) against ωB97M-V": {"on_each_member's_sign": {"agree": 3, "disagree": 0}, "on_each_pair's_order": {"agree": 3, "disagree": 0}, "mean_difference": 11.8, "mean_absolute_difference_as_percent_of_the_mean_size": 14.7, "mean_absolute_difference_in_changes_between_members_as_percent_of_their_mean_size": 12.5}}}, {"quantity": "the free energy of the whole reaction with the neutral reagent, between separate molecules with no explicit water at 25 °C, in kJ/mol", "methods_and_checks": ["Each cluster is a free molecule, whose name gives the bond that breaks after a dash, or as atoms 1 and 2 of its SMILES, and one step's rate isn't a film's etch rate. The functionals' values are def2-TZVPD single points by PySCF 2.15.1, in SMD water unless another continuum is named, on B3LYP-D4's structures, which a learned potential proposed, and with B3LYP-D4's vibrations. Any CCSD(T) is Psi4 1.11's DLPNO, with MP2's correction to the basis limit and ωB97M-V's solvation. The separate reactants are the cluster alone, and the etchant with its waters, each at 1 mol/L but for water, which is pure.", "Against eight measured equilibria, ωB97M-V's net reactions are 28 kJ/mol (109%) too favourable for the four in which HF replaces a borate's OH, and 6 (47%) off on average for the rest."], "members": [{"member": "SiH₃–GeH₃", "ωB97M-V": -68.0, "PBE0-D3(BJ)": -51.5, "r²SCAN-D4": -63.0, "LC-ωPBE-D3(BJ)": -59.4, "CCSD(T)": -63.8, "ωB97M-V in C-PCM": -72.0}, {"member": "SiH₂F–GeH₃", "ωB97M-V": -104.3, "PBE0-D3(BJ)": -88.5, "r²SCAN-D4": -101.1, "LC-ωPBE-D3(BJ)": -95.5, "CCSD(T)": -101.0, "ωB97M-V in C-PCM": -109.7}, {"member": "SiHF₂–GeH₃", "ωB97M-V": -117.0, "PBE0-D3(BJ)": -102.4, "r²SCAN-D4": -115.8, "LC-ωPBE-D3(BJ)": -108.4, "CCSD(T)": -115.3, "ωB97M-V in C-PCM": -123.8}, {"member": "SiF₃–GeH₃", "ωB97M-V": -101.2, "PBE0-D3(BJ)": -88.8, "r²SCAN-D4": -103.5, "LC-ωPBE-D3(BJ)": -93.2, "CCSD(T)": -102.6, "ωB97M-V in C-PCM": -110.0}], "agreement": {"margin": 4.0, "all methods": {"on_each_member's_sign": {"agree": 4, "disagree": 0}, "on_each_pair's_order": {"agree": 5, "disagree": 0, "too_close_to_tell": 1}}, "PBE0-D3(BJ) against ωB97M-V": {"on_each_member's_sign": {"agree": 4, "disagree": 0}, "on_each_pair's_order": {"agree": 5, "disagree": 0, "too_close_to_tell": 1}, "mean_difference": 14.8, "mean_absolute_difference_as_percent_of_the_mean_size": 15.2, "mean_absolute_difference_in_changes_between_members_as_percent_of_their_mean_size": 9.0}, "r²SCAN-D4 against ωB97M-V": {"on_each_member's_sign": {"agree": 4, "disagree": 0}, "on_each_pair's_order": {"agree": 5, "disagree": 0, "too_close_to_tell": 1}, "mean_difference": 1.78, "mean_absolute_difference_as_percent_of_the_mean_size": 3.0, "mean_absolute_difference_in_changes_between_members_as_percent_of_their_mean_size": 15.9}, "LC-ωPBE-D3(BJ) against ωB97M-V": {"on_each_member's_sign": {"agree": 4, "disagree": 0}, "on_each_pair's_order": {"agree": 5, "disagree": 0, "too_close_to_tell": 1}, "mean_difference": 8.5, "mean_absolute_difference_as_percent_of_the_mean_size": 8.7, "mean_absolute_difference_in_changes_between_members_as_percent_of_their_mean_size": 1.6}, "CCSD(T) against ωB97M-V": {"on_each_member's_sign": {"agree": 4, "disagree": 0}, "on_each_pair's_order": {"agree": 5, "disagree": 0, "too_close_to_tell": 1}, "mean_difference": 1.95, "mean_absolute_difference_as_percent_of_the_mean_size": 2.7, "mean_absolute_difference_in_changes_between_members_as_percent_of_their_mean_size": 12.3}, "ωB97M-V in C-PCM against ωB97M-V": {"on_each_member's_sign": {"agree": 4, "disagree": 0}, "on_each_pair's_order": {"agree": 5, "disagree": 0, "too_close_to_tell": 1}, "mean_difference": -6.25, "mean_absolute_difference_as_percent_of_the_mean_size": 6.4, "mean_absolute_difference_in_changes_between_members_as_percent_of_their_mean_size": 10.5}}}]}